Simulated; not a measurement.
{"title": "Selective deposition: the packing of a layer of CF₃C₂H₄SH [3,3,3-trifluoropropanethiol] on bare Cu(111)", "series": [{"series": "Selective deposition: a layer of CF₃C₂H₄SH [3,3,3-trifluoropropanethiol] on each surface", "what_changes": "the surface"}, {"series": "Selective deposition: a layer of each inhibitor on bare Cu(111)", "what_changes": "the inhibitor"}], "layer": "a layer of C₃H₄SF₃ from CF₃C₂H₄SH, held by S–Cu bonds", "equation": "CF₃C₂H₄SH → C₃H₄SF₃* + ½ H₂", "notation": "A star marks what is bound to the surface.", "method": {"slab": "The slab was cut from the bulk crystal, with 4 atomic layers. The lowest 2 are held at the bulk's places. Its pattern was then repeated in a wider cell. For this record DFT relaxed all but the 54 held atoms of the slab's 108 (Cu₁₀₈), in a periodic cell of 13.08 by 13.08 Å at 120° (1.48 nm²) that is 25 Å high.", "dft": "Plane-wave PAW DFT, with a cutoff of 570 eV (around which the plane waves fade out), a 2×2 mesh of k-points shifted from Γ by 0.5 and 0.5 of a step, Gaussian smearing of 0.2 eV and a dipole correction. Each gas is one molecule in a box, at the same cutoff. Structures were converged on r²SCAN+rVV10's own forces, nearly always to 0.04 eV/Å, and to 0.1 unless a doubt says otherwise, by our optimiser, in which a learned potential only chooses the next point. Each energy is then a single point with a search for lower electronic states, magnetic ones included. The values in optB88-vdW, rev-vdW-DF2 and RPBE are such single points on r²SCAN+rVV10's structures, and not those methods' own minima or saddles. RPBE has no dispersion term, so can put a state that dispersion binds, as it does a large adsorbed molecule, far too high.", "form": "Its form is the product of a first reaction on the clean face: scission of its S–H bond. Our rule on r²SCAN+rVV10's rates picked it as the likeliest to last, of the forms that were calculated. The hydrogen that it leaves on the face is taken to go as H₂, with no barrier calculated. The fragment may well go on to lose more, which this layer leaves out.", "search": "Molecules were added one at a time, from 981 starts in all, which the potential PET-MAD (PET-MAD-S 1.6, learned from r²SCAN without spin), with D3(BJ) added, relaxed and ranked. The molecules could change their sites, and evenly spaced starts were tried too. The best were also annealed from 450 K with a second learned potential. At each listed coverage DFT took a few steps from the best few of each search, and relaxed the lowest. A lower packing may exist.", "lower_forms": "In r²SCAN+rVV10, the search for a precursor's reactions on this layer found the cell with 8 molecules 0.16 eV lower and the layer with a hole 0.17 eV lower. DFT relaxed each such form, in which molecules or protons have moved. The energies below are the lowest forms', but the structures, their other properties and the run times are the first search's. RPBE wasn't run on all those forms, so some energies lack it."}, "known_errors": ["This method's transition states missed our check against measurements: r²SCAN+rVV10 put 18 of 19, mostly of small molecules on silicon and metals, lower against the gas than experiments do, and was off by 0.38 eV on average (76% of their mean size, or 3.7 decades in a rate at 250 °C), and rev-vdW-DF2 by 0.30 eV (59%). A second check judged r²SCAN+rVV10's mean errors by pass marks that we fixed beforehand. Its measurements are mostly of small molecules, and its desorptions mostly of weakly bound ones, near 200 K. The 55 free-energy barriers to desorption from metals were 22% off, mostly too high, which passes, but is no better than guessing one value for all (rev-vdW-DF2 was 30% off, mostly too low, and misses). Without Au and Ag r²SCAN+rVV10's error is 32%, which would miss. The 31 on bare oxides and graphite were 18% off, which passes (rev-vdW-DF2 was 29% off, and misses). The 20 prefactors of desorption were 1.5 decades off, mostly too high, which only just passes, but is no better than guessing one value for all. The 16 free-energy barriers to a first reaction on metals were 26% off, mostly too low, which misses (rev-vdW-DF2 was 26% off, mostly too low, and misses). The 14 free-energy barriers to a layer's decomposition on metals were 51% off, mostly too high, which misses, and is no better than guessing one value for all (rev-vdW-DF2 was 50% off, and misses). The worst was four times too high, in a perfect layer that left its fragments no free site, and 3 more layers gave no value. The 10 chances that a precursor reacts at a collision were 4.2 decades off, too high in 8, which misses, and is no better than guessing one value for all (rev-vdW-DF2 was 4.0 decades off, too high in 8, and misses). About half of those references are our estimates from the dose that saturates a face, whereas the calculation is for its best site. The 12 chances that H₂ or CH₄ reacts at a collision with a metal were 1.6 decades off, too high in 12, which passes (rev-vdW-DF2 was 1.0 decades off, too high in 10, and passes). The 43 full layers' densities were 27% off, which misses. On metals the outcome was right for 42 of 43 molecules that react on heating, and 18 of 27 that leave whole, which misses. Another 5 of its slowest cases hadn't ended. No rate was checked for a precursor of Mo, Ru or Hf, on a native oxide, or for any precursor on a layer.", "Of 30 random early layers that were searched again, twice as hard and from another seed, 28 (nine on conductors) were compared in r²SCAN+rVV10, as the other two had since been given another form. The full layer's count changed in 10 (36%), by one molecule in seven and by two in three, so its density is rough. At the same coverage the mean energy of adding moved by 0.05 eV on average (4% of its mean size), either way. The first molecule's moved by over 0.1 eV in five, and by 0.69 eV (32%) at most.", "Every molecule takes one form, that of the first on the clean face, and counts only if it lies about as close to the face as that. Later reactions, such as further bonds to the face or cross-links, are left out, as are the barriers to adding each molecule. The cell holds a whole number of molecules, so the density comes in steps of 0.67 per nm². A real layer has disorder and gaps that so small a cell can't show.", "Energies are electronic ones, extrapolated to no smearing, with no zero-point, thermal or entropy terms and no spin–orbit coupling. They hold for this slab and coverage, and the slab's size wasn't varied for this case.", "These are calculated steps on ideal slabs, and no forecast of whether or where a film grows, even where the methods agree. A rule that we built on such steps called 22 of 50 published cases of selective deposition rightly (44%), where always saying “no selectivity” gets 25."], "coverages": {"about": "An energy of adding is the equation's, for each molecule that was added since the row before, and is negative where that is favourable. Heights are those of each molecule's top atom above the clean face's four highest heavy atoms. The hidden share and the widest opening (a circle's diameter) are of the molecules' van der Waals spheres, seen from straight above. The spacing is the mean distance to the nearest molecule's foot. Charges are Bader's, for each molecule's largest fragment. All but the energies are r²SCAN+rVV10's.", "in_order": [{"molecules": 0, "per_nm2": 0.0, "dipole_e_Å": 0.01, "work_function_eV": 4.95}, {"molecules": 1, "per_nm2": 0.7, "energy_of_adding_eV": {"r²SCAN+rVV10": -1.41, "rev-vdW-DF2": -1.07, "optB88-vdW": -1.13, "RPBE": -0.1}, "bonds_to_the_face": {"S–Cu": {"for_each_molecule": 2.0, "mean_Å": 2.25}}, "heights_Å": [5.1], "spacing_Å": 13.1, "hidden_share": 0.21, "widest_opening_Å": 9.0, "charge_e": -0.41, "dipole_e_Å": 0.08, "work_function_eV": 4.85}, {"molecules": 2, "per_nm2": 1.3, "bonds_to_the_face": {"S–Cu": {"for_each_molecule": 2.0, "mean_Å": 2.26}}, "heights_Å": [5.1, 5.2], "spacing_Å": 6.5, "hidden_share": 0.41, "widest_opening_Å": 6.8, "charge_e": -0.4, "dipole_e_Å": 0.1, "work_function_eV": 4.85}, {"molecules": 3, "per_nm2": 2.0, "bonds_to_the_face": {"S–Cu": {"for_each_molecule": 2.0, "mean_Å": 2.26}}, "heights_Å": [5.0, 5.1, 5.1], "spacing_Å": 5.1, "hidden_share": 0.61, "widest_opening_Å": 5.8, "charge_e": -0.41, "dipole_e_Å": 0.14, "work_function_eV": 4.79}, {"molecules": 4, "per_nm2": 2.7, "bonds_to_the_face": {"S–Cu": {"for_each_molecule": 2.0, "mean_Å": 2.26}}, "heights_Å": [5.0, 5.1, 5.1, 5.1], "spacing_Å": 5.1, "hidden_share": 0.81, "widest_opening_Å": 2.3, "charge_e": -0.41, "dipole_e_Å": 0.17, "work_function_eV": 4.76}, {"molecules": 5, "per_nm2": 3.4, "bonds_to_the_face": {"S–Cu": {"for_each_molecule": 2.2, "mean_Å": 2.27}}, "heights_Å": [5.1, 5.1, 5.3, 5.7, 6.2], "spacing_Å": 4.4, "hidden_share": 0.9, "widest_opening_Å": 2.3, "charge_e": -0.4, "dipole_e_Å": 0.0, "work_function_eV": 4.96}, {"molecules": 6, "per_nm2": 4.0, "bonds_to_the_face": {"S–Cu": {"for_each_molecule": 2.5, "mean_Å": 2.3}}, "heights_Å": [5.0, 5.1, 5.1, 6.2, 6.2, 6.2], "spacing_Å": 4.4, "hidden_share": 0.97, "widest_opening_Å": 0.6, "charge_e": -0.4, "dipole_e_Å": -0.07, "work_function_eV": 5.04}, {"molecules": 7, "per_nm2": 4.7, "bonds_to_the_face": {"S–Cu": {"for_each_molecule": 2.6, "mean_Å": 2.31}}, "heights_Å": [5.6, 6.1, 6.1, 6.3, 6.3, 6.5, 6.6], "spacing_Å": 4.3, "hidden_share": 0.99, "widest_opening_Å": 0.3, "charge_e": -0.39, "dipole_e_Å": -0.3, "work_function_eV": 5.31}, {"molecules": 8, "per_nm2": 5.4, "energy_of_adding": "In r²SCAN+rVV10 it's -0.84 eV between the first search's packings, and -1.00 between the lowest forms found. What lowered one of the two cells may lower the other too, so it probably lies between those.", "bonds_to_the_face": {"S–Cu": {"for_each_molecule": 3.0, "mean_Å": 2.35}}, "heights_Å": [6.0, 6.2, 6.3, 6.3, 6.3, 6.4, 6.5, 6.6], "spacing_Å": 3.8, "hidden_share": 1.0, "widest_opening_Å": 0.0, "charge_e": -0.4, "dipole_e_Å": -0.34, "work_function_eV": 5.35}, {"molecules": 9, "per_nm2": 6.1, "is": "the full layer", "bonds_to_the_face": {"S–Cu": {"for_each_molecule": 3.0, "mean_Å": 2.3}}, "heights_Å": [6.8, 6.8, 6.8, 6.8, 6.8, 6.8, 6.8, 6.8, 6.8], "spacing_Å": 4.4, "hidden_share": 1.0, "widest_opening_Å": 0.0, "charge_e": -0.42, "dipole_e_Å": -0.41, "work_function_eV": 5.44}, {"molecules": 10, "per_nm2": 6.7, "is": "one more than the full layer", "bonds_to_the_face": {"S–Cu": {"for_each_molecule": 3.0, "mean_Å": 2.33}}, "heights_Å": [6.7, 6.8, 6.8, 6.8, 6.8, 6.9, 6.9, 6.9, 6.9, 6.9], "spacing_Å": 3.6, "hidden_share": 1.0, "widest_opening_Å": 0.2, "charge_e": -0.41, "dipole_e_Å": -0.61, "work_function_eV": 5.68}]}, "full_layer": {"criterion": "By our own criterion the layer is full once further molecules would each gain over 0.9 eV less than the first, on average. That is, roughly and within bounds of our own, how much more weakly a molecule could bind and still be taken up and stay at 200 °C.", "molecules": 9, "per_nm2": 6.1, "count_by_each_method_among_the_listed_coverages": {"r²SCAN+rVV10": 9, "rev-vdW-DF2": 9, "optB88-vdW": 9}}, "values": [{"quantity": "the energy of adding the first molecule", "eV": {"r²SCAN+rVV10": -1.41, "rev-vdW-DF2": -1.07, "optB88-vdW": -1.13, "RPBE": -0.1}, "agreement": "The slab's 3 methods with dispersion agree on the sign, and span 0.34 eV, or 24% of r²SCAN+rVV10's value. RPBE, without dispersion, has the same sign as r²SCAN+rVV10."}, {"quantity": "the mean energy of adding a molecule, up to the full layer", "eV": {"r²SCAN+rVV10": -1.46, "rev-vdW-DF2": -1.08, "optB88-vdW": -1.21, "RPBE": 0.31}, "agreement": "The slab's 3 methods with dispersion agree on the sign, and span 0.38 eV, or 26% of r²SCAN+rVV10's value. RPBE, without dispersion, has the opposite sign to r²SCAN+rVV10."}], "notes": ["On a 3×3 mesh of k-points, r²SCAN+rVV10 moves the first molecule's energy by -0.02 eV (2%).", "On a 3×3 mesh of k-points, r²SCAN+rVV10 moves the full layer's mean energy by -0.01 eV (0%)."], "structure": {"about": "The full layer as r²SCAN+rVV10 relaxed it, in Å, without the hydrogens on carbon. The vacuum lies along +z.", "cell_in_the_plane": [[13.08, 0.0], [-6.54, 11.33]], "molecules": ["F 9.78 7.41 18.01; C 8.97 6.33 17.92; F 9.78 5.25 18.02; F 8.17 6.33 18.98; C 8.19 6.33 16.63; C 9.06 6.32 15.38; S 7.94 6.29 13.90", "F 14.15 -0.15 18.01; C 13.33 -1.22 17.92; F 14.14 -2.30 18.02; F 12.53 -1.22 18.98; C 12.55 -1.22 16.63; C 13.42 -1.24 15.38; S 12.31 -1.26 13.90", "F 11.96 3.63 18.01; C 11.15 2.55 17.92; F 11.96 1.48 18.02; F 10.35 2.56 18.98; C 10.37 2.55 16.63; C 11.24 2.55 15.39; S 10.13 2.51 13.90", "F 1.06 7.41 18.01; C 0.25 6.33 17.92; F 1.06 5.25 18.02; F -0.55 6.33 18.98; C -0.53 6.33 16.63; C 0.34 6.32 15.39; S -0.78 6.29 13.90", "F 5.42 -0.14 18.01; C 4.61 -1.22 17.92; F 5.42 -2.30 18.02; F 3.81 -1.22 18.98; C 3.82 -1.22 16.63; C 4.70 -1.23 15.39; S 3.58 -1.26 13.90", "F 3.24 3.63 18.01; C 2.43 2.55 17.92; F 3.24 1.48 18.02; F 1.63 2.56 18.98; C 1.65 2.55 16.63; C 2.52 2.54 15.39; S 1.41 2.51 13.90", "F 5.42 7.41 18.01; C 4.61 6.33 17.92; F 5.42 5.25 18.02; F 3.81 6.33 18.98; C 3.83 6.33 16.63; C 4.70 6.32 15.39; S 3.58 6.29 13.90", "F 7.61 3.63 18.01; C 6.79 2.55 17.92; F 7.60 1.48 18.02; F 5.99 2.56 18.98; C 6.01 2.55 16.63; C 6.88 2.54 15.39; S 5.76 2.51 13.90", "F 9.79 -0.15 18.01; C 8.97 -1.22 17.92; F 9.78 -2.30 18.02; F 8.17 -1.22 18.98; C 8.19 -1.23 16.63; C 9.06 -1.23 15.39; S 7.94 -1.26 13.90"], "atoms_of_the_face_that_they_are_bonded_to": "Cu -1.45 4.98 12.14; Cu -1.44 2.51 12.14; Cu 0.73 3.82 12.14; Cu 2.91 4.98 12.14; Cu 0.73 1.20 12.14; Cu 2.92 2.51 12.14; Cu 5.10 3.82 12.14; Cu 7.28 4.98 12.14; Cu -5.80 10.06 12.14; Cu 2.92 0.04 12.14; Cu 5.10 1.20 12.14; Cu 7.28 2.51 12.14; Cu 9.46 3.82 12.14; Cu -3.63 8.76 12.14; Cu -1.44 10.06 12.14; Cu 7.28 0.04 12.14; Cu 9.46 1.20 12.14; Cu -3.62 6.29 12.14; Cu -1.45 7.59 12.14; Cu 0.73 8.76 12.14; Cu 2.92 10.06 12.14; Cu 11.64 0.04 12.14; Cu 0.74 6.29 12.14; Cu 2.92 7.59 12.14; Cu 5.09 8.76 12.14; Cu 5.10 6.29 12.14; Cu 7.28 7.59 12.14"}, "run_times": ["search for a layer's packing with the learned potential PET-MAD and D3(BJ), 10 runs (119 to 218 atoms): 293 to 1,148 s each on 32 vCPUs (AMD EPYC, Intel Xeon).", "r²SCAN+rVV10 relaxation, with the learned potential PET-MAD choosing the steps, 3 runs (108 to 196 atoms): 113 to 640 s each on 16 vCPUs (AMD EPYC, Intel Xeon).", "r²SCAN+rVV10 single point, with a search for lower electronic states, 13 runs (108 to 218 atoms): 1,259 to 6,402 s each on 16 vCPUs (AMD EPYC, Intel Xeon).", "anneals by molecular dynamics, and relaxations with a learned potential, and not DFT, 10 runs (119 to 218 atoms): 52 to 162 s each on one shared H100.", "r²SCAN+rVV10 start of a relaxation, with the learned potential PET-MAD choosing the steps, 50 runs (119 to 218 atoms): 147 to 1,166 s each on 16 vCPUs (AMD EPYC, Intel Xeon).", "r²SCAN+rVV10 relaxation of a molecule in the DFT code, with the learned potential PET-MAD choosing the steps, 2 runs (2 to 12 atoms): 24 to 67 s each on 8 vCPUs (AMD EPYC, Intel Xeon).", "r²SCAN+rVV10 single point of a molecule in the DFT code, with a search for lower electronic states, 2 runs (2 to 12 atoms): 29 to 92 s each on 8 vCPUs (AMD EPYC, Intel Xeon).", "search for a layer's weakest molecule with the learned potential PET-MAD and D3(BJ) (207 atoms): 35 s on 16 vCPUs (Intel Xeon).", "rev-vdW-DF2 single point, with a search for lower electronic states, 12 runs (108 to 218 atoms): 558 to 1,998 s each on 16 vCPUs (AMD EPYC, Intel Xeon).", "optB88-vdW single point, with a search for lower electronic states, 12 runs (108 to 218 atoms): 471 to 1,875 s each on 16 vCPUs (AMD EPYC, Intel Xeon).", "RPBE single point, with a search for lower electronic states, 12 runs (108 to 218 atoms): 606 to 1,619 s each on 16 vCPUs (AMD EPYC, Intel Xeon).", "rev-vdW-DF2 single point of a molecule in the DFT code, with a search for lower electronic states, 2 runs (2 to 12 atoms): 18 to 84 s each on 8 vCPUs (AMD EPYC, Intel Xeon).", "optB88-vdW single point of a molecule in the DFT code, with a search for lower electronic states, 2 runs (2 to 12 atoms): 18 to 73 s each on 8 vCPUs (AMD EPYC, Intel Xeon).", "RPBE single point of a molecule in the DFT code, with a search for lower electronic states, 2 runs (2 to 12 atoms): 11 to 12 s each on 8 vCPUs (AMD EPYC).", "r²SCAN+rVV10 single point, with a search for lower electronic states, 3 runs (108 to 207 atoms): 848 to 2,059 s each on 32 vCPUs (AMD EPYC, Intel Xeon)."]}